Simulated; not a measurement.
{"formula": "Ba2Co2Ge2C", "space_group": "P-1", "property": "orbital make-up of the electronic states", "method": {"name": "r²SCAN, with Löwdin's projections of the states", "program": "our DFT code", "known_error": "In our tests on 61 crystals, our DFT code and VASP agreed within 0.05 eV on a centre and 1 point on a share nine times in ten, but another choice of orbitals often changes a share by 10 to 60% of itself, and typically moves a centre by 0.1 eV, or by 0.3 for an early metal's d and 0.7 for a metal's p."}, "notes": ["Our DFT code projects the states on free atoms' orbitals, made orthogonal by Löwdin's method, and our own script averages over energy, so counts and shares are approximate.", "A shell's centre is the mean energy of the middle 80% of its filled states, over all its element's atoms, and its marks are the means around their 10% and 90% points. Its count includes its share of the bonds, so a formally empty shell has one too.", "Energies are from the Fermi level, and states are counted down to −12 eV, or −17 for Ba 5p, Ge 4s, Ge 4p and C 2p. A shell may have gaps between its marks, so its centre is a mean and needn't be a level. Weight in a distant band can pull a mark far out, and the centre too.", "Densities of states are of both spins, and are converged to about 5%, except beside narrow peaks and in dips. Those at the Fermi level are averaged over about 0.1 eV, so beside a steep edge they take in its tail.", "The rest of the states lies in shells that aren't named, such as most elements' outer s, or in no orbital, as between the atoms. Most metals' empty p shells aren't projected on, so their neighbours' counts and shares take in part of that weight.", "The empty d shell of Ba is projected on for the shares, and not for the counts.", "The d shell of Ba is wide enough to take in part of the neighbours' states, so its weight at the Fermi level can be too high.", "These states are calculated without spin–orbit coupling, which would split Ba 5p.", "The remaining notes are on the crystal's structure and ground state.", "r²SCAN puts the magnetic metals Cr, Fe and Co too low in energy beside many of their compounds, so one that has been made can seem unstable, most of all where that element is among its competing phases."], "values": {"filled_shells": {"Ba 5p": {"electrons_per_atom": 6.0, "centre_eV": -13.59, "lower_mark_eV": -14.0, "upper_mark_eV": -12.5}, "Co 3d": {"electrons_per_atom": 7.9, "centre_eV": -1.94, "lower_mark_eV": -3.9, "upper_mark_eV": -0.7}, "Ge 4s": {"electrons_per_atom": 1.6, "centre_eV": -8.43, "lower_mark_eV": -10.0, "upper_mark_eV": -5.2}, "Ge 4p": {"electrons_per_atom": 3.4, "centre_eV": -2.44, "lower_mark_eV": -5.6, "upper_mark_eV": -0.6}, "C 2p": {"electrons_per_atom": 3.4, "centre_eV": -3.58, "lower_mark_eV": -5.2, "upper_mark_eV": -1.4}}, "states_at_the_fermi_level_per_eV_per_atom": 0.46, "mean_states_per_eV_per_atom_in_ranges_from_the_fermi_level": {"−1.5 to 0 eV": 0.93, "−0.3 to 0 eV": 0.47, "0 to 0.3 eV": 0.41, "0 to 1.5 eV": 0.45}, "shares_at_the_fermi_level_percent": {"Co 3d": 41, "Ge 4p": 24, "Ba 5d": 22, "C 2p": 5, "Ge 4s": 1, "the rest": 6}, "states_at_the_fermi_level_per_eV_per_atom_of_its_element": {"Ba 5d": 0.36, "Co 3d": 0.66, "Ge 4s": 0.013, "Ge 4p": 0.39, "C 2p": 0.18}}, "structure": {"cell": {"a": 4.239, "b": 6.055, "c": 6.54, "alpha": 97.33, "beta": 106.16, "gamma": 105.52}, "sites": [["Ba", "2i", 0.2519, 0.8032, 0.6792], ["Co", "2i", 0.0486, 0.2678, 0.9282], ["Ge", "2i", 0.4425, 0.6209, 0.1771], ["C", "1a", 0, 0, 0]], "relaxed_in": "r²SCAN", "starting_structure": "a calculated one from the Alexandria database"}, "ground_state": {"method": "r²SCAN", "program": "our DFT code", "energy_above_hull_meV_per_atom": 120, "magnetic_order": "none"}, "notes_on_the_results": {"notes": ["Within 1.5 eV of the Fermi level the density of states, per eV and atom and averaged over about 0.1 eV, is highest (1.59) at −1.35 eV. It stays above half of that from −1.93 to −0.53 eV, which reaches beyond those 1.5 eV. Within 1.5 eV of the Fermi level it is lowest (0.36) at +0.30 eV."]}, "run_times": {"this_property": ["Our DFT code, r²SCAN single point with density of states, 2 runs (7 atoms, 324 k-points, 2,244-point k-mesh for the density of states): 45 to 58 s each on 16 vCPUs (AMD EPYC).", "Of these, the runs added for the analysis of the shells (methods run: r²SCAN) used 12 vCPU-minutes.", "Of these, the runs added for the analysis of the Fermi level (methods run: r²SCAN) used 15 vCPU-minutes.", "A calculation may also rest on runs that weren't added for it."]}}